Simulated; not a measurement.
{"formula": "Rb2NaZrCl6", "space_group": "Fm-3m", "property": "magnetic ground state among collinear orders", "method": {"name": "r²SCAN+rVV10", "program": "dft", "known_error": "On insulators without a U in our tests, it told rightly whether a magnet has a net moment or is an antiferromagnet in 124 of 135, missed measured ordered moments by 0.4 μB on average, and gave an order to 9 of 22 that really have none. Its competing phases and elements may have used any of our builds. Put on one zero, their energies agreed within 0.13 meV per atom in nine of ten, but about one magnetic run in fifty ended in another state."}, "notes": ["The moments are spins alone, and a site's is that within a sphere whose radius is about 0.4 of its atom's shortest bond.", "Without a U, the gap in r²SCAN+rVV10 of a compound with moments on an open d shell can be several times too narrow."], "caution": "Some of these results are doubtful; see the notes after them.", "structure": {"cell": {"a": 10.385}, "sites": [["Rb", "8c", 0.25, 0.25, 0.25], ["Na", "4a", 0, 0, 0], ["Zr", "4b", 0.5, 0.5, 0.5], ["Cl", "24e", 0.2562, 0, 0]], "relaxed_in": "r²SCAN+rVV10", "starting_structure": "a calculated one from the Alexandria database"}, "values": {"magnetic_order": "ferromagnetic", "kind_of_order_is_decided_in_this_method": false, "net_moment_μB_per_formula_unit": 1.0, "magnetisation_T": 0.042, "site_moments_μB": {"Zr": 0.55}, "list_of_orders_from_another_structure_or_filling": [{"order": "parallel spins", "energy_meV_per_magnetic_atom": 0}, {"order": "spins opposed in 1/3 of the Zr–Zr pairs at 7.27 Å", "energy_meV_per_magnetic_atom": 0.8}, {"order": "spins opposed in 2/3 of the Zr–Zr pairs at 7.27 Å", "energy_meV_per_magnetic_atom": 1.7}, {"order": "spins opposed in all of the Zr–Zr pairs at 7.27 Å", "energy_meV_per_magnetic_atom": 2.5}]}, "ground_state": {"method": "r²SCAN+rVV10", "program": "dft", "energy_above_hull_meV_per_atom": 37}, "notes_on_the_results": {"notes": ["By their coarse meshes of k-points, the list's energies can be several meV off.", "The runs in the list of orders had another structure, spin state or filling of the orbitals than the ground state, so their energies don't measure the coupling of its spins.", "The magnetic order is undecided, since the lowest states are too close to rank with confidence. One of them has opposed spins and no net moment, and the values are for another.", "This is the lowest state found from 12 collinear starts. The list's distances and energies, per Zr, are from rougher runs with fewer k-points, on one structure close to the final one. With the two compared states relaxed and with the full k-points, the best other state lies 0.8 meV per Zr higher. In the rougher runs, an opposed order at +2.5 meV per Zr has a gap in r²SCAN+rVV10 that is 0.09 eV wider than parallel spins'.", "Parallel spins gain 140 meV per Zr on leaving the crystal's symmetry, under which the electrons share a degenerate level's orbitals equally. That comes from filling some of those orbitals rather than others, together with the distortion, and mostly from the filling if the atoms hardly move.", "A distortion to a lower symmetry strains the crystal by up to 2.1% and shifts atoms by up to 0.04 Å, which is averaged out in the structure that is given."]}}